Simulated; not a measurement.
{"formula": "Ti2CoNi", "space_group": "Amm2", "property": "relaxed structure and formation energy", "method": {"name": "r²SCAN", "program": "dft", "known_error": "On magnetic metals in our tests, it missed measured formation enthalpies by 0.08 eV per atom and volumes by 2% on average. Its competing phases and elements may have used any of our builds. Put on one zero, their energies agreed within 0.13 meV per atom in nine of ten, but about one magnetic run in fifty ended in another state."}, "notes": ["A learned potential took the relaxation's first steps, and DFT finished it. No distortion of lower symmetry was looked for, except any that an order of spins or orbitals brings, so the crystal may be unstable against one.", "The hull is built from a list of measured and predicted phases of these elements, in the same method. Most of those were relaxed by a learned potential and then loosely by DFT, which in a few left the potential's cell as it was.", "In our tests the cohesive energies of 22 transition metals missed by 0.4 eV per atom on average, and a compound carries its elements' errors in proportion.", "The states at the Fermi level are averaged over about 0.1 eV.", "A label such as Ti1 counts that element's sites, in the structure's order.", "The formation energy is relative to ω-Ti (lower in r²SCAN than its usual form), ferromagnetic fcc Co (lower in r²SCAN than its usual form) and ferromagnetic fcc Ni.", "r²SCAN puts the magnetic metals Cr, Fe and Co too low in energy beside many of their compounds, so one that has been made can seem unstable, most of all where that element is among its competing phases. In our tests, the formation energies of CoSb, Co₂P, Zr₂Co, HfCo₂, FeGe, FeSi and Cr₃Si lay about 0.1 to 0.2 eV per atom above measured ones, but those of Pt's alloys with Cr or Fe (CrPt₃, FePt, FePt₃ and Fe₃Pt) lay about as far below."], "caution": "Some of these results are doubtful; see the notes after them.", "values": {"formation_energy_eV_per_atom": -0.319, "energy_above_hull_meV_per_atom": 85, "cohesive_energy_eV_per_atom": 5.01, "band_gap_eV": 0.0, "states_at_fermi_level_per_eV_per_atom": 0.79, "unenhanced_sommerfeld_coefficient_mJ_per_K2_per_mol_of_atoms": 1.86, "density_g_per_cm3": 6.65, "volume_Å3_per_atom": 13.32, "magnetic_order": "antiferromagnetic", "kind_of_order_is_decided_in_this_method": true, "net_moment_μB_per_formula_unit": 0.0, "dimensions_of_bonding": 3, "is_polar": true, "nearest_neighbours_Å": {"Ti–Co": 2.47, "Ti–Ni": 2.5}, "neighbours": {"Ti1": "3 Co (1 at 2.47 and 2 at 2.57 Å), 4 Ni at 2.53 Å and 6 Ti (2 at 2.89 and 4 at 3.16 Å)", "Ti2": "3 Ni (1 at 2.50 and 2 at 2.55 Å), 4 Co at 2.52 Å and 6 Ti (2 at 2.89 and 4 at 3.16 Å)", "Co": "7 Ti (1 at 2.47, 4 at 2.52 and 2 at 2.57 Å), 2 Ni at 2.57 Å and 2 Co at 2.89 Å", "Ni": "7 Ti (1 at 2.50, 4 at 2.53 and 2 at 2.55 Å), 2 Co at 2.57 Å and 2 Ni at 2.89 Å"}, "lowest_mixture_of_other_formulas": [{"formula": "TiCo", "space_group": "Pm-3m", "share_of_atoms": 0.5, "formation_energy_eV_per_atom": -0.408, "structure_is_from": "the Materials Project"}, {"formula": "TiNi", "space_group": "Cmcm", "share_of_atoms": 0.5, "formation_energy_eV_per_atom": -0.4, "structure_is_from": "the Materials Project"}], "energy_above_that_mixture_meV_per_atom": 85}, "structure": {"cell": {"a": 4.011, "b": 2.886, "c": 9.204}, "sites": [["Ti", "2a", 0, 0, 0], ["Ti", "2b", 0.5, 0, 0.2854], ["Co", "2a", 0, 0, 0.7314], ["Ni", "2b", 0.5, 0, 0.5568]], "relaxed_in": "r²SCAN", "before_relaxation": {"source": "a guess, made by putting other elements into another crystal's structure, and relaxing or resizing it with learned potentials", "space_group": "Amm2", "cell": {"a": 4.033, "b": 2.86, "c": 9.214}, "sites": [["Ti", "2a", 0, 0, 0], ["Ti", "2b", 0.5, 0, 0.2863], ["Co", "2a", 0, 0, 0.7347], ["Ni", "2b", 0.5, 0, 0.5587]]}}, "notes_on_the_results": {"notes": ["Another structure of this formula, one from the Materials Project in space group P4/mmm, lies 46 meV per atom below the crystal. That structure has a formation energy of −0.365 eV per atom and 13.4 Å³ per atom, and is listed with 4 atoms in its primitive cell. On its own mesh of k-points, that structure's gap is zero in r²SCAN.", "The relaxed crystal is itself among the listed phases, one built by analogy with a form of Zr₂CoNi.", "DFT often gives a metal weak moments that the real one lacks, so this one's may not be real."]}, "run_times": {"relaxation_and_ground_state": ["The learned potential PET-OMat, first guess at the structure, which DFT may not use (4 atoms): 11 s on 4 vCPUs (AMD EPYC).", "r²SCAN single point, 8 runs: from 11 s (4 atoms, 162 k-points, spin-polarised) to 39 s (8 atoms, 480 k-points, spin-polarised, light settings) on 4 vCPUs (AMD EPYC), summing to 3.1 min.", "r²SCAN single point, 3 runs (spin-polarised): from 24 s (8 atoms, 576 k-points, light settings) to 55 s (16 atoms, 288 k-points, light settings) on 16 vCPUs (AMD EPYC), summing to 2.1 min.", "r²SCAN relaxation, 4 runs: from 16 s (4 atoms, 756 k-points, spin-polarised, 6 steps) to 68 s (8 atoms, 2,160 k-points, spin-polarised, 5 steps) on 16 vCPUs (AMD EPYC), summing to 2.7 min.", "r²SCAN relaxation (4 atoms, 756 k-points, 6 steps): 19 s on 4 vCPUs (AMD EPYC).", "r²SCAN single point, 3 runs (spin-polarised, light settings): from 75 s (8 atoms, 480 k-points) to 6.2 min (16 atoms, 240 k-points) on 16 vCPUs (AMD EPYC), summing to 13 min.", "r²SCAN single point with band energies (8 atoms, 2,160 k-points, bands at 378 k-points, spin-polarised): 60 s on 16 vCPUs (AMD EPYC).", "Together these used 5.3 vCPU-hours."]}}